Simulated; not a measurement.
{"formula": "BaPdRuO6", "space_group": "P312", "property": "optical response and colour of a metal", "method": {"name": "r²SCAN", "program": "dft", "known_error": "In our tests on 21 metals, its reflectance near 633 nm missed the measured one by 4 percentage points in the median, but by 19 to 28 in copper, TiN and AuAl₂, and in an earlier test by 38 in VN."}, "notes": ["The spectrum is that of independent particles, without local fields or spin–orbit coupling. The free electrons' damping isn't calculated, but taken as 0.1 eV. The transitions between bands are smeared by 0.1 eV, and their lifetimes, which would smooth peaks and dips, are left out.", "A reflectance is a flat surface's at normal incidence, and the colour is that of its mirror reflection in daylight. They and ε are means over polarisations. The film is free-standing and has that mean ε, and the sunlight is AM1.5G. The sphere is far smaller than the wavelength, and a value for a range is a mean over photon energy.", "These are the figures of the magnetic order that is given, and can change much with that order. The plasma energy and colour can be far off if the moments are false. Its magnetic order, with its orbitals, has less symmetry than the structure, and so adds to any difference between polarisations. Domains, or warmth, would average that part out.", "The lowest plasmon is taken as the first energy at which ε₁ rises through zero with an ε₂ under 2, or under 5 if that zero is sharp. The strongest peak of energy loss can lie far higher.", "The remaining notes are on the crystal's structure and ground state.", "Without a U, r²SCAN can turn an insulating oxide or halide with moments into a metal.", "r²SCAN can give a metal moments that are too large, or that the real one lacks, and can choose the wrong order."], "caution": "The crystal's structure or ground state is in some doubt; see the notes after the results.", "values": {"unscreened_plasma_energy_of_free_electrons_eV": 0.83, "polarisation_of_plasmon_and_onset": "across c", "lowest_plasmon_eV": 7.99, "interband_onset_eV": null, "reflectance_percent": {"450 nm": 25, "550 nm": 24, "633 nm": 32, "650 nm": 32}, "permittivity_at_633_nm": {"ε1": 5.7, "ε2": 8.0}, "interband_ε2": {"0.5 eV": 4.2, "0.75 eV": 1.2, "1 eV": 1.7, "1.25 eV": 4.2, "1.5 eV": 3.3, "2 eV": 7.4, "3 eV": 4.8, "5 eV": 2.9}, "colour_CIELAB": {"L*": 58, "a*": 4, "b*": 1, "C*": 5}, "sunlight_absorbed_by_an_opaque_piece_percent": 73, "daylight_through_a_10_nm_film_percent": 58, "width_of_hyperbolic_range_eV": null, "absorption_of_a_small_sphere_in_water_um2_per_um3": {"400 to 700 nm": 13, "700 to 1350 nm": 2.9}, "mean_interband_ε2_from_800_to_2500_nm": 2.4}, "structure": {"cell": {"a": 5.226, "c": 5.678}, "sites": [["Ba", "1a", 0, 0, 0], ["Pd", "1d", "1/3", "2/3", 0.5], ["Ru", "1f", "2/3", "1/3", 0.5], ["O", "6l", 0.3882, 0.0092, 0.6896]], "relaxed_in": "r²SCAN", "starting_structure": "a calculated one from the Alexandria database"}, "ground_state": {"method": "r²SCAN", "program": "dft", "energy_above_hull_meV_per_atom": 43, "magnetic_order": "ferromagnetic"}, "notes_on_the_results": {"notes": ["The free electrons' plasma energy is 0.83 eV (0.9 across c and 0.6 along c). The plasmon is given for light polarised across c, where the crystal conducts best. That polarisation's ε₁ first rises through zero at 0.19 eV, but with an ε₂ of 17 that is too damped to count as a plasmon. The lowest zero that is sharp, or has little loss, is the plasmon at 7.99 eV. By axis, the lowest plasmons are: 7.99 eV (a zero at 0.19 eV is too damped) across c and none under 8 eV (a zero at 0.10 eV is too damped) along c.", "Up to 8 eV, the mean ε₂ of the transitions between bands has local peaks of 7.7 at 1.9 eV, 6.2 at 2.6 eV, 6.4 at 3.8 eV and 7.1 at 6.5 eV. For light polarised across c, the ε₂ of the transitions between bands is already over 1 at 0.3 eV, the lowest energy that is looked at, so no onset is given. A clear window, in which it stays under 1 just above the plasmon, is looked for only where the plasmon lies under 5 eV.", "At 633 nm, by axis, ε is 5.1 + 10i across c and 6.8 + 3.1i along c. Depending on the polarisation, the reflectance runs from 23 to 41%, a contrast of 18 points.", "Between 0.5 and 5 eV, a small sphere of it in water absorbs with its most prominent peak at 4.60 eV, where its cross-section for each volume is 50 μm² per μm³ and ε is 0.36 + 4.1i for the polarisation that absorbs most. The sphere's plasmon needs ε₁ near −3.5 and a small ε₂.", "From 6.48 eV to 7.13 eV, ε₁ is negative for one polarisation and positive for another, and that is the widest of several such stretches. But to count as hyperbolic it has to be larger in size than ε₂ in both, and no such range is 0.05 eV wide. Within that stretch it comes nearest at 6.79 eV, where ε is −1.8 + 5.2i across c and 2.6 + 6.9i along c.", "The order of its spins splits polarisations that the structure makes alike, so its contrast between polarisations and any hyperbolic range may owe something to that order, and aren't given as values.", "The remaining notes are on the crystal's structure and ground state.", "A distortion to a lower symmetry strains the crystal by up to 1.0% and shifts atoms by up to 0.03 Å, which is averaged out in the structure that is given.", "The ground state leaves out spin–orbit coupling, which is strong on Ru, and can change or remove the moments, and with them the order and any gap."]}, "run_times": {"this_property": ["r²SCAN single point with independent-particle optics (9 atoms, 672 k-points, 57 empty bands, spin-polarised): 30 min on 16 vCPUs (AMD EPYC)."]}}